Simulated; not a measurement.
{"material": "amorphous Ge₂₈Se₃₆Te₃₆", "family": "selector and phase-change alloys", "design": {"base": "Te", "second": "Ge", "second_percent": 28, "third": "Se", "third_percent": 36, "fourth": null, "fourth_percent": 0}, "nominal_atomic_percent": {"Ge": 28.0, "Se": 36.0, "Te": 36.0}, "method": "One cell of this glass, which learned potentials quenched from the melt and DFT then relaxed. One cell's values scatter about the glass's. The melts were cooled under a load, which was chosen to bring six trial glasses near their measured densities. So fast a quench leaves more disorder than a real glass has, and the composition may really crystallise or unmix. VASP then calculated the cells in r²SCAN+rVV10 at one k-point, without spin. A cell counts as relaxed if no force is over 0.15 eV/Å. A learned potential proposes how the ions follow a strain or a field, and directions in which it slides are pinned. That can leave one cell's modulus a fifth too high. The moduli are Voigt's averages, an upper bound. Neighbours are counted within 0.4 Å of the sum of their covalent radii but not across four-membered rings, and their means are over the atoms. The mean bond length averages each kind of bond's median. The formation energy is from the elements' crystals and molecules, whose runs had their own cutoff and k-meshes, with no correction. The electrons' responses are plain r²SCAN's. The spectrum is of independent electrons on a finer mesh, with the empty bands raised by HSE06's shift. Tauc's line is fitted where α is 100,000 to 400,000 per cm. The index is at 1550 nm, from that spectrum alone. The index leaves out the defects' absorption, below the Tauc gap or under 0.25 eV in r²SCAN. A nearly gapless cell's index can be a fifth from the others'.", "check_against_measurements": {"summary": "Against measurements on chalcogenide films and glasses, this method's mean error, and its root-mean-square error in a change, were: density 3% low and 4% (32 cases, and 1 with no value); Young's modulus 14% low and 20% (32 cases); index 7% high and 11% (18 cases); dielectric constant κ 4% high and 24% (8 cases, and 2 with no value); Tauc gap 22% low and 29% (27 cases). Over amorphous materials of all sorts, they were 1% high and 2% for 50 bond lengths, and 1% high and 13% for 53 coordination numbers. Between like materials the Tauc gap did no better than predicting no change. There were too few cases to judge dielectric constant κ. No formation energy or thermal conductivity was compared.", "properties": {"density": {"bar": "met", "least_change_taken_as_resolved": "10%"}, "Young's modulus": {"bar": "missed, with an error in a change of 20%, against a bar of 13% and 44% for predicting no change", "least_change_taken_as_resolved": "22%"}, "refractive index": {"bar": "missed, with an error in a change of 11%, against a bar of 3.5% and 22% for predicting no change", "least_change_taken_as_resolved": "13%"}, "mean bond length": {"bar": "missed, with an error in a change of 2.7% among films, against a bar of 2% and 22% for predicting no change", "least_change_taken_as_resolved": "4%"}, "mean coordination number": {"bar": "missed, with an error in a change of 13% (15% among films), against a bar of 10% and 69% for predicting no change", "least_change_taken_as_resolved": "17%"}}, "failed": {"Tauc gap, between like materials": "an error in a change of 29%, against a bar of 9% and 24% for predicting no change"}}, "atoms_in_the_cell": {"Ge": 28, "Se": 36, "Te": 36}, "density_g_per_cm3": 4.771, "youngs_modulus_gpa": 18.12, "mean_coordination": 2.56, "mean_bond_length_angstrom": 2.512, "formation_energy_ev_per_atom": -0.081, "bulk_modulus_gpa": 12.553, "shear_modulus_gpa": 7.194, "failures": [], "structure_from_the_learned_potential": {"cubic_cell_side_angstrom": 14.845, "positions_angstrom": {"Ge": [[9.627, 7.409, 5.774], [4.111, 12.929, 8.643], [10.062, 2.592, 2.199], [8.224, 2.556, 12.791], [4.19, 14.358, 1.201], [5.202, 11.057, 6.035], [1.667, 14.668, 10.777], [2.298, 0.781, 3.296], [10.008, 14.204, 12.282], [6.309, 5.399, 5.79], [4.669, 14.738, 5.817], [9.246, 2.386, 5.849], [13.379, 12.277, 4.142], [14.535, 10.332, 2.178], [10.842, 14.406, 4.482], [6.235, 10.149, 3.29], [10.674, 7.559, 10.947], [14.288, 7.397, 6.909], [12.393, 11.402, 12.303], [6.583, 12.081, 0.401], [1.15, 2.512, 8.478], [2.41, 6.535, 13.448], [14.622, 8.983, 14.399], [7.067, 4.728, 0.514], [9.502, 1.084, 9.308], [8.068, 7.387, 8.37], [9.951, 4.26, 13.574], [1.618, 3.284, 11.943]], "Se": [[8.278, 7.807, 10.681], [1.558, 9.325, 1.157], [2.858, 13.346, 2.901], [0.977, 0.149, 8.539], [12.817, 9.097, 1.119], [12.412, 0.314, 6.149], [14.748, 3.398, 10.308], [4.917, 10.68, 1.406], [5.897, 6.559, 7.872], [3.675, 1.78, 1.61], [2.787, 12.558, 10.593], [11.039, 12.045, 4.407], [10.706, 2.397, 7.727], [11.456, 3.409, 0.434], [2.816, 1.511, 5.476], [10.831, 0.301, 2.2], [4.848, 9.015, 4.868], [11.266, 0.792, 10.869], [8.529, 9.216, 6.914], [4.956, 0.235, 8.321], [14.607, 10.287, 4.534], [13.972, 12.624, 1.853], [3.089, 5.138, 11.629], [3.152, 1.482, 11.615], [8.692, 0.504, 13.882], [10.736, 3.492, 4.338], [6.495, 14.17, 1.528], [11.493, 13.097, 13.744], [7.71, 2.86, 1.982], [14.286, 13.742, 5.72], [6.771, 12.079, 4.592], [3.437, 13.263, 14.059], [14.551, 14.492, 12.066], [8.706, 0.107, 5.327], [9.76, 5.87, 7.636], [8.824, 6.099, 14.559]], "Te": [[0.229, 3.255, 14.154], [11.759, 8.399, 4.76], [11.903, 8.116, 8.666], [5.443, 6.617, 1.331], [3.038, 5.366, 0.87], [7.611, 2.556, 10.29], [13.155, 6.118, 3.629], [13.16, 4.989, 7.348], [0.239, 0.495, 14.502], [4.105, 5.117, 4.485], [5.885, 10.972, 8.534], [13.905, 9.763, 9.565], [14.783, 3.109, 6.228], [14.663, 6.707, 13.181], [4.662, 8.127, 10.743], [6.799, 2.904, 6.438], [5.639, 12.617, 12.87], [11.194, 9.112, 12.956], [12.455, 12.091, 9.822], [2.801, 8.983, 8.909], [2.974, 12.464, 6.303], [8.611, 12.461, 10.915], [8.807, 13.601, 8.373], [8.352, 8.995, 2.318], [0.779, 6.982, 4.45], [3.625, 8.849, 13.142], [3.62, 3.411, 8.501], [8.036, 6.271, 4.071], [5.894, 3.463, 13.45], [0.52, 3.994, 3.128], [14.651, 1.312, 2.748], [2.75, 5.484, 6.895], [8.995, 11.256, 0.803], [11.395, 5.082, 11.559], [0.966, 6.898, 9.153], [0.032, 11.23, 13.123]]}}, "structure_relaxed_by_dft": {"cubic_cell_side_angstrom": 14.883, "positions_angstrom": {"Ge": [[9.722, 7.451, 5.82], [4.09, 12.942, 8.634], [10.157, 2.599, 2.239], [8.304, 2.564, 12.866], [4.025, 14.43, 1.197], [5.225, 11.009, 6.079], [1.648, 14.672, 10.748], [2.162, 0.935, 3.265], [10.012, 14.233, 12.299], [6.392, 5.402, 5.82], [4.593, 14.694, 5.745], [9.314, 2.445, 5.86], [13.374, 12.305, 4.129], [14.479, 10.259, 2.2], [10.896, 14.501, 4.557], [6.317, 10.131, 3.366], [10.682, 7.562, 11.023], [14.263, 7.271, 7.051], [12.363, 11.392, 12.315], [6.485, 12.138, 0.544], [1.315, 2.519, 8.465], [2.411, 6.565, 13.41], [14.568, 8.919, 14.44], [7.145, 4.762, 0.556], [9.498, 1.144, 9.336], [8.097, 7.355, 8.421], [10.052, 4.241, 13.652], [1.615, 3.247, 11.942]], "Se": [[8.287, 7.789, 10.738], [1.475, 9.276, 1.152], [2.562, 13.509, 2.849], [0.976, 0.155, 8.504], [12.755, 9.013, 1.11], [12.519, 0.349, 6.198], [14.855, 3.404, 10.223], [4.886, 10.68, 1.567], [5.927, 6.519, 7.926], [3.524, 1.856, 1.52], [2.774, 12.561, 10.574], [11.056, 12.131, 4.574], [10.806, 2.323, 7.722], [11.567, 3.403, 0.483], [2.809, 1.528, 5.455], [10.94, 0.306, 2.265], [4.955, 8.942, 4.935], [11.243, 0.844, 10.926], [8.567, 9.214, 6.993], [4.906, 0.206, 8.253], [14.617, 10.302, 4.577], [13.858, 12.53, 1.811], [3.104, 5.102, 11.645], [3.118, 1.411, 11.68], [8.704, 0.467, 13.93], [10.82, 3.549, 4.352], [6.307, 14.24, 1.66], [11.542, 13.14, 13.738], [7.805, 2.826, 1.932], [14.399, 14.081, 5.271], [6.845, 12.05, 4.688], [3.346, 13.136, 14.19], [14.508, 14.49, 11.983], [8.731, 0.189, 5.303], [9.804, 5.867, 7.665], [8.937, 6.093, 14.635]], "Te": [[0.053, 3.131, 14.008], [11.889, 8.458, 4.935], [11.916, 8.124, 8.756], [5.566, 6.713, 1.322], [3.103, 5.564, 0.864], [7.674, 2.695, 10.342], [13.493, 6.157, 3.609], [13.138, 4.855, 7.306], [0.204, 0.394, 14.352], [4.237, 5.062, 4.45], [5.845, 10.967, 8.593], [13.983, 9.812, 9.519], [0.078, 3.161, 6.234], [14.682, 6.658, 13.185], [4.641, 8.008, 10.656], [6.89, 2.934, 6.597], [5.581, 12.649, 13.032], [11.064, 9.179, 13.034], [12.425, 12.073, 9.826], [2.882, 8.961, 8.767], [2.952, 12.365, 6.324], [8.599, 12.54, 10.901], [8.807, 13.709, 8.374], [8.439, 9.038, 2.335], [0.891, 7.198, 4.759], [3.643, 8.848, 13.05], [3.785, 3.465, 8.545], [8.146, 6.322, 4.099], [5.965, 3.484, 13.538], [0.72, 4.256, 2.861], [14.572, 1.677, 2.824], [2.798, 5.416, 6.818], [8.939, 11.477, 1.039], [11.484, 5.11, 11.636], [1.009, 6.901, 9.163], [14.828, 11.165, 13.173]]}}, "run_times": ["melt and quench on a learned NEP in LAMMPS, and an anneal on PET-MAD-S 1.6, 6 runs (100 atoms): 1,349 to 1,398 s each on 4 vCPUs (AMD EPYC).", "r²SCAN+rVV10 relaxation in VASP, 6 runs (100 atoms): 503 to 2,168 s each on 16 vCPUs (AMD EPYC, Intel Xeon).", "r²SCAN response to a field in VASP, with no result, 2 runs: 100 to 101 s each on 16 vCPUs (AMD EPYC).", "r²SCAN+rVV10 elastic constants in VASP, 6 runs (100 atoms): 1,212 to 2,343 s each on 16 vCPUs (AMD EPYC).", "HSE06 levels in VASP, 4 runs (100 atoms): 173 to 261 s each on 16 vCPUs (AMD EPYC).", "r²SCAN optical spectrum in VASP, 4 runs (100 atoms): 747 to 1,306 s each on 16 vCPUs (AMD EPYC).", "r²SCAN response to a field in VASP, 2 runs (100 atoms): 1,309 to 4,167 s each on 16 vCPUs (AMD EPYC, Intel Xeon).", "r²SCAN+rVV10 force constants in VASP, 2 runs (100 atoms): 590 to 879 s each on 16 vCPUs (AMD EPYC)."]}